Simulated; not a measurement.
{"step": "WOCl4* → WCl4* + O*", "covered_by": "N(CH3)2*, 4 in the cell, or 3.2 a nm²", "face": "tetragonal WSi₂(112)", "about": "Part of a network of reactions for the thermal atomic layer deposition of WSi2 on itself. The slab was cut from the crystal at rev-vdW-DF2's lattice (a = 3.226, c = 7.858 Å), and is 8.4 Å thick, with its lowest 57% of atoms held and Si outermost. In rev-vdW-DF2 it had the lowest surface energy of 19 endings of 9 low-index faces that aren't polar, each in its smallest cell, at chemical potentials midway between those of the film's equilibria with its two neighbouring solids. In rev-vdW-DF2's tests of this slab with Cl, CO and an adatom, a finer k-mesh than the energies' moved an energy of adsorption by up to 0.005 eV (0.3%), a wider cell (where the site was the same) by 0.04 eV (2.4%), and more held layers by 0.09 eV (5.5%), where the percentages are of those energies' mean size. Its outer atoms shift off their symmetric places, in patterns that lie within 0.02 eV a cell of one another. The film is taken to be this form of the crystal, though it may grow in another, or be amorphous.", "method": "Plane-wave PAW DFT in our DFT code. rev-vdW-DF2 made the structures and vibrations, from starts that learned potentials proposed, and r²SCAN+rVV10, optB88-vdW and RPBE are single points on those structures. optB88-vdW is close kin to rev-vdW-DF2, so their agreement shows little. RPBE has no dispersion, so it binds large fragments too weakly, to the slab and to each other. A star marks what is adsorbed. Energies are electronic, with no zero-point energy unless they say so. PET-MAD ran with D3 dispersion. The slab is W24Si60, with its lowest 48 atoms held, in a cell of 1.24 nm² by 27.5 Å, with a dipole correction. Its k-mesh is 2×2 shifted for structures and 3×3 for energies, which are extrapolated from a Gaussian smearing of 0.2 eV. Each energy had a search for lower electronic states. rev-vdW-DF2's also tested for a magnet, and the other methods have spin only where it found one. In a bond or a structure the slab's atoms are marked (s) and the layer's (l), and z is from the slab's highest atom under the layer alone. Atoms count as bonded within 1.22 times the sum of their covalent radii plus 0.1 Å, and hollows of different stacking aren't told apart. Wavenumbers are with the slab held still, so by the reduced mass the stretch of a bond to one of its atoms is too low, by up to about half where that atom is much the lighter. The layer is held still too, so the stretch of a heavy atom's bond to one of its light atoms can be several times too low. The layer's copies are spectators, and whatever the equation names is added to them. Every structure has that same count, which stay whole on the slab but are arranged anew, and its energy is taken against the layer alone, as its own search arranged it, which needn't be the lowest way. What is added can squeeze the spectators into the rest of a small cell, which can cost more than on a wide face at this coverage. Only a metal atom that is added, bare or in a complex, may bond to spectators, and not if one of its ligands is their like. Any other bond to one counts as another species, and so as another step. Whether such a layer would form, or last at a process's temperature, isn't tested here. Each reactant and product is at its lowest found, in a cell of its own with the whole layer. But WOCl4* was sought by landing the free molecule, so a lower form may lie behind a barrier. A path may pass through such a form, and the values still count from the given one.", "the_layer_alone_in_rev-vdW-DF2": {"copies_by_their_bonds": {"N to 1 Si": 4}}, "search": "The learned potential PET-MAD began 18 scans and 40 guesses with the bonds half made, tried tops in 48 further arrangements of the spectators, and refined the lowest. A further search put DFT's top on the clean face among the spectators. Another search began from a low pose of WOCl4* that DFT had relaxed, and DFT also tried pulling that apart. DFT tried only the lowest few paths, and a lower one may exist. Moves between sites, of the spectators too, are taken to be faster than the step.", "known_errors": ["Against 15 barriers of small molecules on Ru, Rh, Ir and NiAl, derived from measurements (three are those of functionals that match molecular beams, one of them RPBE), the mean absolute error was 0.41 eV (46% of the mean size) in rev-vdW-DF2, 0.50 (55%) in r²SCAN+rVV10, 0.35 (39%) in optB88-vdW and 0.16 (18%) in RPBE. On average rev-vdW-DF2 put the 7 from the gas 0.56 eV (77%) too low, the 5 splittings on the surface 0.29 eV (31%) too low and the 3 recombinations 0.28 eV (22%) too high. In rev-vdW-DF2, 29 differences between them of over 0.2 eV (0.87 on average) were 58% off, and 86% had the right sign. So rev-vdW-DF2 missed our pass mark (0.2 eV and 25%, with differences under 50% off and 85% right in sign). RPBE met it. Trends between faces are barely tested. No measured case had a halogen, a precursor or a large ligand, or was on Mo or a silicide.", "In all 26 whole reactions that were checked against tabulated enthalpies (of metal halides, carbonyls and RuO₄), all four methods put the way from the gaseous precursor to the film too far uphill, by a mean 1.6 to 1.9 eV a molecule (47% to 57% of the mean size). Their spread doesn't show this error, and how it's shared among the steps is unknown.", "That check is of clean faces. Among spectators only two values were checked, water's binding among O on Ru and CO's barrier to burning among O on Rh (with 0.44 of a layer, against the measured 0.5), and the mean absolute error was 0.18 eV (20% of the mean size) in rev-vdW-DF2, 0.33 (37%) in r²SCAN+rVV10, 0.18 (21%) in optB88-vdW and 0.27 (30%) in RPBE. These are too few for a pass.", "A lower arrangement may exist. A fragment that is no step's reactant has seldom had such a start.", "Of 161 random states and tops on covered faces, a search twice as long from another seed found one lower by over 0.1 eV for 29 (18%), by 1.12 eV at most, and only a higher one for 25. It found one for 1 of the 2 that had none.", "In 14 random cases with no spin in the narrower cells, VASP's r²SCAN+rVV10 gave the saddles' heights over their two ends within 0.008 eV of this program's on average (1.0% of their mean size), and 0.04 eV at worst."], "outcome": "On the lowest proposed path DFT couldn't converge this step's saddle, so the barrier is only an estimate, which may be too high or too low. The top is no stationary point: DFT relaxed it with its reacting coordinates held where PET-MAD's path was highest, and with springs on any other bond within the adsorbate that was about to part. Its distances from the slab were held too, as a first relaxation slid away from that point or was otherwise unsound. ", "top_above_the_reactants_eV": {"clean": {"r²SCAN+rVV10": 0.97, "optB88-vdW": 1.13, "RPBE": 1.24}}, "top_above_the_free_molecule_eV": {"clean": {"r²SCAN+rVV10": -1.58, "optB88-vdW": -1.28, "RPBE": 0.41}}, "in_rev-vdW-DF2": {"apart": {"WOCl4*": "W to 1 Si and 1 W; Cl to 1 Si; O to 1 Si"}, "at_the_top": {"bonds_to_the_slab_Å": {"Cl2–Si(s)": [2.37], "O6–Si(s)": [1.83]}, "own_bonds_Å": {"W1–Cl2": 2.45, "W1–Cl3": 2.29, "W1–Cl4": 2.31, "W1–Cl5": 2.3, "W1–O6": 1.78}, "bader_charge_e": -1.18, "bader_charges_e": {"W1": 2.12, "Cl2": -0.6, "Cl3": -0.5, "Cl4": -0.51, "Cl5": -0.52, "O6": -1.17}, "work_function_eV": {"the_layer_alone": 3.76, "with_it": 4.46}, "moment_of_the_cell_μB": 1.1, "wavenumbers_cm-1": "26 45 58 74 78 89 106 144 155 172 196 212 232 256 334 362 372 687", "to_the_nearest_spectators_Å": ["Cl4–H(l) 2.61", "Cl2–H(l) 2.62", "Cl3–H(l) 2.74"]}}, "notes": ["The two faces' tops are bound in unlike ways, so their difference includes a change of path.", "In RPBE the reactant lies above the free molecule at this structure, so barriers and rates from that state mean little there."], "doubts": ["The barrier to getting through the layer from the gas has no estimate here, and may be what limits this step.", "Some of these results are doubtful; see the notes after them."], "notes_on_the_results": {"doubts": ["In rev-vdW-DF2 1 of 5 starts of WOCl4* on the clean face didn't stay as they were. The lowest of those became WOCl2* + 2 Cl*, 1.57 eV below the given state, which may be short-lived.", "The top, with the layer, moves an atom of the slab by about 0.91 Å, so it doesn't simply lie on the face as that was cut.", "The clean face's top moves distant atoms of the slab by up to 0.54 Å, so its energy may include a change of the face itself."]}, "run_times": ["a search for a fragment's layers with the learned potential PET-MAD (165 atoms): 5,395 s on 16 vCPUs (AMD EPYC).", "anneals by molecular dynamics, and relaxations with a learned potential, and not DFT (120 atoms): 59 s on one shared H100.", "relaxations with a learned potential, and not DFT (120 atoms): 2 s on one shared H100.", "rev-vdW-DF2 relaxation of a slab in our DFT code, 5 runs (120 atoms): 262 to 618 s each on 16 vCPUs (AMD EPYC, Intel Xeon).", "rev-vdW-DF2 single point on a slab in our DFT code, with a search for lower electronic states, 3 runs (120 atoms): 23 to 436 s each on 16 vCPUs (AMD EPYC, Intel Xeon).", "a search for a fragment's poses with the learned potential PET-MAD (90 atoms): 871 s on 16 vCPUs (AMD EPYC).", "a search for a step's saddles with the learned potential PET-MAD, 4 runs (90 to 126 atoms): 1,605 to 4,792 s each on 16 vCPUs (AMD EPYC, Intel Xeon).", "a search for a fragment's poses among spectators with the learned potential PET-MAD (126 atoms): 629 s on 16 vCPUs (AMD EPYC).", "rev-vdW-DF2 search for a saddle and its ends in our DFT code, with the learned potential PET-MAD choosing the steps, 3 runs (126 atoms): 814 to 9,650 s each on 16 vCPUs (AMD EPYC).", "r²SCAN+rVV10 single point on a slab in our DFT code, with a search for lower electronic states (120 atoms): 355 s on 16 vCPUs (Intel Xeon).", "optB88-vdW single point on a slab in our DFT code, with a search for lower electronic states (120 atoms): 110 s on 16 vCPUs (Intel Xeon).", "RPBE single point on a slab in our DFT code, with a search for lower electronic states (120 atoms): 39 s on 16 vCPUs (AMD EPYC).", "rev-vdW-DF2 relaxation of a held top in our DFT code, with the learned potential PET-MAD choosing the steps (126 atoms): 463 s on 16 vCPUs (Intel Xeon).", "rev-vdW-DF2 single point on a slab in our DFT code, with a search for lower electronic states (126 atoms): 379 s on 32 vCPUs (Intel Xeon).", "r²SCAN+rVV10 single point on a slab in our DFT code, with a search for lower electronic states (126 atoms): 449 s on 32 vCPUs (Intel Xeon).", "optB88-vdW single point on a slab in our DFT code, with a search for lower electronic states (126 atoms): 502 s on 32 vCPUs (Intel Xeon).", "RPBE single point on a slab in our DFT code, with a search for lower electronic states (126 atoms): 358 s on 32 vCPUs (Intel Xeon).", "rev-vdW-DF2 force constants of an adsorbate by finite differences in our DFT code (126 atoms): 2,351 s on 16 vCPUs (Intel Xeon)."]}